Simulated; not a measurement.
{"formula": "CdTe", "space_group": "F-43m", "property": "the optical frequencies, with the atoms that move in each", "method": {"name": "lattice dynamics at Γ, starting from the crystal as relaxed in r²SCAN+rVV10", "program": "our DFT code", "run_in": "r²SCAN+rVV10", "as_run": ["Our DFT code calculated the vibrations at Γ from displacements in r²SCAN+rVV10, for the relaxed crystal."], "in_general": "The harmonic frequencies at the zone centre of the primitive cell are calculated in the ground state's own method and magnetic order, for a metal or an insulator. They leave out the longitudinal shift, anharmonicity and the rest of the zone, so they can't show that a crystal is stable. Against 15 or more crystals' measurements, r²SCAN's and HSE06's highest frequency was typically 2 or 3% off, more if soft. Our DFT code gives the force constants, or VASP the forces on displaced atoms, from which our own scripts take them. The scripts impose the crystal's symmetry and the acoustic sum rule, and find the modes."}, "notes": ["Our DFT code calculated the vibrations at Γ from displacements in r²SCAN+rVV10, for the relaxed crystal."], "structure": {"cell": {"a": 6.52}, "sites": [["Cd", "4a", 0, 0, 0], ["Te", "4c", 0.25, 0.25, 0.25]], "relaxed_in": "r²SCAN+rVV10", "starting_structure": "a measured one from the Crystallography Open Database"}, "values": {"lowest_optical_vibration_at_Γ_in_cm⁻¹": 140, "highest_vibration_at_Γ_without_the_longitudinal_shift_in_cm⁻¹": 140}, "notes_on_the_results": {"notes": ["Optical vibrations at Γ in cm⁻¹: 140 (×3). Its kinetic energy is 53% Cd and 47% Te. In a polar crystal these are the transverse frequencies.", "Each element's frequency in cm⁻¹, if one of its atoms moved in every primitive cell, all in step, with the other atoms held, as a root mean square over sites and directions: Cd 102 and Te 96. The root mean square of all the frequencies at Γ, with the three acoustic ones as zero, is 99 cm⁻¹."]}, "run_times": {"this_calculation": ["Our DFT code, r²SCAN+rVV10 finite-difference Γ-point phonons with their ground state (2 atoms, 7×7×7 k-mesh): 24 s on 4 vCPUs (Intel Xeon)."]}}